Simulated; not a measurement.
{"formula": "Sr5Al2Sb6", "space_group": "Pnma", "property": "electric field gradients and quadrupole couplings", "method": {"name": "r²SCAN+rVV10", "program": "dft", "known_error": "In our tests on 74 crystals, 83 quadrupole couplings of various elements lay typically 10% from the measured ones, and within 25% four times in five, though small ones can be far off."}, "notes": ["The gradients are for atoms at rest. Vzz is the tensor's principal value of largest size. A coupling is the size of eQVzz/h, for the isotope's tabulated quadrupole moment Q (Stone, IAEA, INDC(NDS)-0833, 2021). A site's number counts its element's sites in the structure's order.", "Spin–orbit coupling is left out, which can move the gradients at and beside Sb. In our tests it moved some heavy elements' by next to nothing, and Bi's in Bi₂Se₃ by over half.", "The remaining notes are on the crystal's structure and ground state.", "Without spin–orbit coupling, a narrow gap in r²SCAN+rVV10 of a compound of Sb, Te, Hg or Tl can be too wide as well as too narrow."], "caution": "Some of these results are doubtful; see the notes after them.", "values": {"sites": {"Sr1": {"Vzz_1e21_V_per_m2": -5.01, "asymmetry": 0.48, "isotope": "87Sr", "quadrupole_coupling_size_MHz": 36.9, "highest_NQR_line_MHz": 6.04}, "Sr2": {"Vzz_1e21_V_per_m2": -2.77, "asymmetry": 0.66, "isotope": "87Sr", "quadrupole_coupling_size_MHz": 20.4, "highest_NQR_line_MHz": 3.28}, "Sr3": {"Vzz_1e21_V_per_m2": 1.32, "asymmetry": 0.39, "isotope": "87Sr", "quadrupole_coupling_size_MHz": 9.7, "highest_NQR_line_MHz": 1.6}, "Al1": {"Vzz_1e21_V_per_m2": 0.94, "asymmetry": 0.58, "isotope": "27Al", "quadrupole_coupling_size_MHz": 3.35, "highest_NQR_line_MHz": 0.949}, "Al2": {"Vzz_1e21_V_per_m2": -1.05, "asymmetry": 0.17, "isotope": "27Al", "quadrupole_coupling_size_MHz": 3.73, "highest_NQR_line_MHz": 1.11}, "Sb1": {"Vzz_1e21_V_per_m2": 18.1, "asymmetry": 0.3, "Vzz_axis": "at 23° to its shortest bond (to Al)", "isotope": "121Sb", "quadrupole_coupling_size_MHz": 237, "highest_NQR_line_MHz": 69.9}, "Sb2": {"Vzz_1e21_V_per_m2": 14.1, "asymmetry": 0.63, "Vzz_axis": "towards a neighbouring Al", "isotope": "121Sb", "quadrupole_coupling_size_MHz": 185, "highest_NQR_line_MHz": 51.9}, "Sb3": {"Vzz_1e21_V_per_m2": 48.5, "asymmetry": 0.07, "Vzz_axis": "towards a neighbouring Sb", "isotope": "121Sb", "quadrupole_coupling_size_MHz": 637, "highest_NQR_line_MHz": 191}, "Sb4": {"Vzz_1e21_V_per_m2": 22.1, "asymmetry": 0.65, "Vzz_axis": "along c", "isotope": "121Sb", "quadrupole_coupling_size_MHz": 290, "highest_NQR_line_MHz": 81.3}, "Sb5": {"Vzz_1e21_V_per_m2": -17.2, "asymmetry": 0.88, "Vzz_axis": "at 80° to its shortest bond (to Al)", "isotope": "121Sb", "quadrupole_coupling_size_MHz": 226, "highest_NQR_line_MHz": 61.0}}}, "structure": {"cell": {"a": 12.142, "b": 10.366, "c": 13.404}, "sites": [["Sr", "4c", 0.1618, 0.25, 0.1862], ["Sr", "8d", 0.0804, 0.0257, 0.763], ["Sr", "8d", 0.1688, 0.0212, 0.4648], ["Al", "4c", 0.3114, 0.25, 0.799], ["Al", "4c", 0.4216, 0.25, 0.5665], ["Sb", "4c", 0.1491, 0.25, 0.9359], ["Sb", "4c", 0.3549, 0.25, 0.3779], ["Sb", "4c", 0.4542, 0.25, 0.1213], ["Sb", "4c", 0.5018, 0.25, 0.9095], ["Sb", "8d", 0.1731, 0.5557, 0.1703]], "relaxed_in": "r²SCAN+rVV10", "starting_structure": "a calculated one from the Materials Project"}, "ground_state": {"method": "r²SCAN+rVV10", "program": "dft", "energy_above_hull_meV_per_atom": 0, "magnetic_order": "none"}, "notes_on_the_results": {"notes": ["By Löwdin's projections, Sb1's p orbital along the axis of Vzz holds 1.08 electrons, and the two across it 1.37 each on average; Sb3's p orbital along the axis of Vzz holds 0.86 electrons, and the two across it 1.41 each on average; Sb4's p orbital along the axis of Vzz holds 1.06 electrons, and the two across it 1.34 each on average. These counts move charge from anions to cations, so they compare only between sites with like neighbours, and to about 0.03 electron. In our tests such counts followed large changes of a gradient, but not always those of about 10%.", "Where the asymmetry is near 1, Vzz's sign and axis say little."]}, "run_times": {"this_property": ["r²SCAN+rVV10 single point with electric field gradients (52 atoms, 24 k-points): 56 s on 16 vCPUs (AMD EPYC).", "r²SCAN+rVV10 single point (52 atoms, 24 k-points): 90 s on 16 vCPUs (AMD EPYC).", "Together these used 39 vCPU-minutes."]}}